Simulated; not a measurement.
{"formula": "CoNbO4", "space_group": "C2/m", "property": "point defect", "of": {"defect": "C on O's site", "site": ["O", "4i", 0.2635, 0, 0.6384]}, "method": {"name": "HSE06 supercell at one k-point, with the atoms held where r²SCAN left them after a search in PBEsol, and corrected for its size", "program": "VASP 6.6.1, with our DFT code for the band gap and the permittivities, and pydefect 0.10.1 for the correction"}, "notes": ["VASP then ran HSE06 on one of the defect's structures and on the perfect cell, with the atoms held. Those are the states that were stable in r²SCAN or might become so, and the hybrid hasn't tested any other charge. The valence-band top is the perfect cell's highest level, moved by r²SCAN's step from its k-point to the true top, and the gap of 3.4 eV is HSE06's by our DFT code.", "Only the nearest neighbours are listed, so longer bonds may be left out. The host's Co may turn high-spin beside a defect, which wasn't sought, so lower states may have been missed.", "HSE06 may make the gap of a non-magnetic compound of Co far too wide, as it does pyrite's by over 1 eV, so levels may lie nearer one edge or both than is given.", "The remaining notes are on the crystal's structure and ground state.", "The gap in r²SCAN is typically 20 to 30% too narrow, by our tests."], "caution": "Some of these results are doubtful; see the notes after them.", "structure": {"cell": {"a": 12.076, "b": 3.794, "c": 6.447, "beta": 107.84}, "sites": [["Co", "4i", 0.2047, 0, 0.3278], ["Nb", "4i", 0.1048, 0, 0.7371], ["O", "4i", 0.0571, 0, 0.3623], ["O", "4i", 0.1438, 0, 0.0272], ["O", "4i", 0.2635, 0, 0.6384], ["O", "4i", 0.3582, 0, 0.3021]], "relaxed_in": "r²SCAN", "starting_structure": "a measured one from the Crystallography Open Database"}, "values": {"host_band_gap_eV": 3.37, "stable_charges": [0], "further_charges_may_be_stable": true, "transition_levels": []}, "ground_state": {"method": "r²SCAN", "program": "our DFT code", "energy_above_hull_meV_per_atom": 38, "magnetic_order": "none"}, "notes_on_the_results": {"notes": ["Charges from 0 to −2 were calculated, in a supercell of 96 atoms whose images lie 10.0 Å apart. There, at one mean-value k-point, away from Γ, VASP relaxed ten defect structures with PBEsol, and then, with r²SCAN, the best at each charge that the defect held. A relaxation stops, often at its first step in the second functional, once it is predicted to gain under 4 meV more in the first or 8 meV in the second, and that gain is counted. One that runs out of steps may have up to 50 meV left. The size correction (after Kumagai and Oba) uses a static permittivity of 8.9 to 18.2 by axis. Of three sites it is on the one that is lowest at a charge of −2, by 2.15 and 2.40 eV in PBEsol. Its other charges were started only there, and on another site its levels may differ. Of the four sites that O has, only three were calculated.", "The defect is neutral at every Fermi level, with no level found in the gap. No positive state was found to be stable in the gap. No negative state was found to be stable in the gap.", "Counting from the valence-band top, the study from r²SCAN's energies, in the same gap, has no level in the gap.", "At a charge of 0, it has 3 Co at 1.79 Å, where O had 3 Co at 1.91 to 1.93 Å and 1 Nb at 2.20 Å (of which 1 Nb is now 2.61 Å away), and lies 0.3 Å off the site.", "At a charge of 0, HSE06 leaves a force of 0.7 eV/Å, net of any in the perfect cell, on an atom, so that state might gain up to some tenths of an eV by relaxing.", "No run was made at a positive charge, since the search stops where PBEsol shows no level of the defect's own for more holes, so such a state isn't ruled out.", "The remaining notes are on the crystal's structure and ground state.", "Learned potentials relaxed some other structures of this formula and put them higher, and DFT didn't calculate them, so one may still be lower."], "on_the_method": {"known_error": "Only two deep acceptors' levels were checked, which were 0.06 and 0.13 eV deeper than measured."}}, "run_times": {"this_property": ["Our DFT code, r²SCAN single point (12 atoms, 72 k-points): 6 s on 4 vCPUs (AMD EPYC).", "Our DFT code, HSE06 single point with band energies (12 atoms, 135 k-points, bands at 4 k-points): 2.2 min on 16 vCPUs (AMD EPYC).", "Our DFT code, r²SCAN single point with band energies (12 atoms, 128 k-points, bands at 4 k-points): 12 s on 4 vCPUs (AMD EPYC).", "Our DFT code, r²SCAN DFPT Γ-point phonons, permittivity and Born charges with their ground state (12 atoms, 160 k-points, further k-points of its own for the field's response): 1.7 min on 16 vCPUs (AMD EPYC).", "pydefect, finite-size charge corrections, 7 runs: 2 to 3 s each on 4 vCPUs, summing to 17 s.", "Its runs, timed or not, include those on the perfect crystal, and the semilocal search for the defect's structures."]}}